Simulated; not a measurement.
{"material": "amorphous Si₅₄Na₃₀Al₁₆ oxide", "nominal_atomic_percent": {"Al": 6.48, "Na": 12.15, "O": 59.51, "Si": 21.86}, "how_its_cells_were_made": "The learned potential PET-MAD-S 1.6 cooled 6 melts of about 100 atoms (starting temperature 3600 to 4200 K) at 79 to 93 K/ps, with its pressure corrected to DFT's, to 45% of their starting temperature, and then to 300 K in a few ps. VASP, in r²SCAN+rVV10 without spin, then relaxed each glass's atoms and volume at 0 K. Springs kept the hot anions from pairing. So fast a quench leaves more disorder than a real glass has, and the composition may really crystallise or unmix.", "cell": "Number 6 of 6. One cell's values scatter about the glass's.", "atoms_in_the_cell": {"Al": 7, "Na": 13, "O": 61, "Si": 22}, "structure": {"method": "A learned potential's quench, last relaxed in r²SCAN+rVV10 by our DFT code.", "cubic_cell_side_angstrom": 11.253, "positions_angstrom": {"Al": [[6.7, 0.47, 4.45], [10.95, 0.9, 6.8], [8.78, 9.97, 7.81], [8.06, 6.34, 4.1], [0.47, 4.92, 7.79], [10.9, 8.92, 0.68], [4.62, 2.47, 4.18]], "Na": [[0.93, 10.27, 9.34], [1.69, 1.22, 4.06], [10.11, 7.33, 6.96], [9.03, 6.07, 1.32], [8.68, 10.98, 2.33], [3.74, 1.84, 10.57], [5.65, 9.86, 7.32], [3.05, 4.88, 9.46], [5.4, 8.72, 2.98], [8.25, 1.72, 8.23], [9.45, 3.72, 10.02], [0.53, 5.51, 0.02], [4.11, 1.9, 7.28]], "O": [[3.13, 2.73, 5.13], [9.67, 6.9, 3.63], [1.65, 7.36, 5.88], [7.83, 8.65, 10.55], [5.76, 4.43, 1.01], [2.37, 9.84, 5.26], [10.79, 10.52, 11.2], [1.22, 8.35, 1.07], [10.15, 7.54, 11.0], [0.47, 8.6, 3.91], [4.87, 6.23, 2.83], [10.22, 5.05, 6.97], [2.46, 2.33, 8.8], [3.81, 10.95, 7.25], [2.51, 6.5, 10.9], [7.46, 11.13, 0.15], [1.67, 4.39, 6.67], [10.03, 4.08, 0.93], [0.55, 1.51, 10.35], [5.46, 3.85, 3.61], [7.93, 4.35, 7.94], [7.39, 10.55, 8.77], [6.1, 11.13, 2.83], [7.19, 7.85, 4.33], [2.8, 9.32, 10.47], [7.38, 5.52, 2.73], [10.67, 1.48, 1.5], [5.63, 1.55, 5.22], [8.21, 2.13, 1.62], [6.77, 10.22, 5.31], [9.89, 9.04, 2.08], [2.92, 5.24, 4.46], [8.18, 8.67, 6.77], [8.87, 2.93, 5.95], [10.87, 1.42, 5.12], [9.8, 3.09, 3.43], [5.46, 9.73, 10.32], [9.29, 9.39, 4.55], [8.58, 6.71, 8.9], [4.79, 6.81, 5.45], [1.12, 11.22, 7.11], [9.48, 0.1, 7.17], [8.07, 5.47, 5.56], [9.85, 8.99, 8.82], [6.86, 5.35, 10.16], [4.11, 11.04, 0.91], [3.06, 7.8, 3.74], [4.04, 1.55, 2.78], [4.29, 4.54, 6.64], [0.88, 6.6, 8.21], [5.88, 1.62, 0.78], [2.08, 8.99, 7.79], [7.24, 2.86, 10.46], [6.1, 6.28, 7.75], [4.78, 3.65, 9.87], [11.04, 2.23, 7.93], [9.17, 1.41, 10.6], [4.03, 8.38, 1.01], [8.35, 1.0, 4.22], [3.52, 6.77, 7.76], [0.55, 4.11, 9.37]], "Si": [[9.7, 2.82, 1.83], [7.32, 5.69, 8.66], [7.53, 1.59, 0.23], [7.83, 9.03, 5.23], [2.55, 7.94, 0.25], [7.06, 10.05, 10.27], [4.17, 9.69, 0.03], [9.13, 7.96, 9.82], [0.93, 2.5, 9.07], [1.87, 8.42, 4.67], [2.43, 10.34, 6.86], [6.04, 4.01, 10.71], [2.04, 7.41, 7.47], [8.81, 4.44, 6.52], [4.73, 6.08, 6.91], [10.58, 0.88, 11.21], [9.46, 2.07, 4.66], [3.91, 6.46, 4.1], [5.89, 4.94, 2.53], [10.15, 8.43, 3.54], [2.92, 4.21, 5.73], [5.08, 0.73, 1.87]]}}, "density": {"method": "The volume that VASP's r²SCAN+rVV10 gave after the learned potential's quench.", "known_error": "It was 4% from the measured density (root mean square) in 45 oxide glasses and dense films.", "g_per_cm3": 2.43}, "thermal_conductivity": {"method": "Calculated by the harmonic theory of Allen and Feldman, in r²SCAN+rVV10 without spin, by our plane-wave PAW DFT code. That relaxed the cell's atoms again at its volume, to 0.003 eV/Å, and found its force constants by perturbation theory, at 500 eV and Γ. They were interpolated to 4×4×4 wavevectors, with the long-ranged forces of the Born charges. A mode's diffusivity sums its couplings to the others by the heat flux, and we gave that sum's delta function a Gaussian's standard deviation of 1.3 meV, which is four spacings of the lower half of the modes. The modes have Bose–Einstein statistics, and the structure is frozen at every temperature. Anharmonicity, the long free paths of sound waves, any electrons' heat and a film's interfaces are left out.", "known_error": "It usually reads low, and it failed its check on films. For about 55 bulk oxide glasses at room temperature, it gave a median 0.8 of the measured value, and 0.65 to 1.1 for eight in ten. About a quarter of those were measured as diffusivities, which we multiplied by our own heat capacities. For 19 oxide and nitride films the median was 0.8 too, but that range was 0.5 to 1.6, and it predicted the changes between one laboratory's films no better than assuming none. In–Zn and In–Ga–Zn oxides read 0.45 to 0.75, and no oxide of Hf or Zr could be checked. Other temperatures are nearly unchecked, and the cold values can be much lower still, as Si₃N₄'s was at 100 K.", "at_300_k_w_per_m_k": 0.824, "along_x_y_and_z_at_300_k_w_per_m_k": [0.867, 0.809, 0.795], "by_temperature_w_per_m_k": {"100 K": 0.442, "150 K": 0.594, "200 K": 0.696, "250 K": 0.769, "300 K": 0.824, "400 K": 0.899, "500 K": 0.946, "600 K": 0.977}}, "dielectric_response": {"method": "Perturbation theory in r²SCAN+rVV10 by our DFT code, on a shifted 2×2×2 mesh, with the ions' part from the harmonic modes at Γ. One soft mode can dominate that part in a cell.", "known_error": "These weren't themselves checked against measurements. In 356 oxide cells both constants were a median 2% above those of a method in VASP, whose static constant erred by about 25% against measured oxides. That one was 1.6 to 1.8 times too high for five of nine films with much La or Zr, and only 0.4 to 0.6 of the four highest measured constants, those of Nb₂O₅, SrTa₂O₆, LaLuO₃ and a bismuth borate.", "electronic_dielectric_constant": 2.25, "static_dielectric_constant": 6.11, "mean_born_charges_e": {"Al": 2.54, "Na": 1.09, "O": -1.62, "Si": 3.03}}, "run_times": ["r²SCAN+rVV10 relaxation, perturbation theory with a field and Allen–Feldman sums in our DFT code (103 atoms): 484 s on 16 vCPUs (AMD EPYC)."]}